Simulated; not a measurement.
{"step": "Al(Me-amd)I2* → AlI2* + Me-amd*", "abbreviations": {"Me-amd": "N,N'-dimethylacetamidinate, C4H9N2"}, "face": "Al₃Sc(111)", "about": "Part of a network of reactions for the thermal atomic layer deposition of Al3Sc on itself. The slab was cut from the crystal at rev-vdW-DF2's lattice (a = 4.094 Å), and is 7.3 Å thick, with its lowest 50% of atoms held and Al and Sc outermost. In rev-vdW-DF2 it had the lowest surface energy of 9 endings of 5 low-index faces that aren't polar, each in its smallest cell, at chemical potentials midway between those of the film's equilibria with its two neighbouring solids. In rev-vdW-DF2's tests of this slab with Cl, CO and an adatom, a finer k-mesh than the energies' moved an energy of adsorption by up to 0.03 eV (2.3%), a wider cell (where the site was the same) by 0.04 eV (2.8%), and more held layers by 0.11 eV (7.6%), where the percentages are of those energies' mean size.", "method": "Plane-wave PAW DFT in our DFT code. rev-vdW-DF2 made the structures and vibrations, from starts that learned potentials proposed, and r²SCAN+rVV10, optB88-vdW and RPBE are single points on those structures. optB88-vdW is close kin to rev-vdW-DF2, so their agreement shows little, and RPBE has no dispersion, so it binds large fragments too weakly. A star marks what is adsorbed. Each fragment is alone in its cell on a clean face, where a film that grows is crowded and rough. Energies are electronic, with no zero-point energy unless they say so. The slab is Al48Sc16, with its lowest 32 atoms held, in a cell of 1.16 nm² by 25 Å, with a dipole correction. Its k-mesh is 2×2 shifted for structures and 3×3 shifted for energies, which are extrapolated from a Gaussian smearing of 0.2 eV. Each energy had a search for lower electronic states. rev-vdW-DF2's also tested for a magnet, and the other methods have spin only where it found one. Wavenumbers are with the slab held still, so by the reduced mass the stretch of a bond to one of its atoms is too low, by up to about half where that atom is much the lighter. Reactants and products are each at their lowest found, and apart, from runs that aren't among those timed here. Free molecules and solids were relaxed in rev-vdW-DF2 too, in cells and meshes of their own, and each method has one cutoff for them and the slab. Atoms count as bonded within 1.22 times the sum of their covalent radii plus 0.1 Å, and hollows of different stacking aren't told apart.", "search": "The learned potential PET-MAD began 32 scans, and refined the lowest, which it also tried at 24 other places. Another learned potential climbed from 32 copies of the lowest tops. DFT tried 2 of the lowest paths, and a lower one may exist. Moves between sites and conformers are taken to be faster than the step. One calculator jumped between all these structures, which is the likely cause of any warning on its trajectory's energy.", "known_errors": ["Against 15 barriers of small molecules on Ru, Rh, Ir and NiAl, derived from measurements (three are those of functionals that match molecular beams, one of them RPBE), the mean absolute error was 0.41 eV (46% of the mean size) in rev-vdW-DF2, 0.50 (55%) in r²SCAN+rVV10, 0.35 (39%) in optB88-vdW and 0.16 (18%) in RPBE. On average rev-vdW-DF2 put the 7 from the gas 0.56 eV (77%) too low, the 5 splittings on the surface 0.29 eV (31%) too low and the 3 recombinations 0.28 eV (22%) too high. In rev-vdW-DF2, 29 differences between them of over 0.2 eV (0.87 on average) were 58% off, and 86% had the right sign. So rev-vdW-DF2 missed our pass mark (0.2 eV and 25%, with differences under 50% off and 85% right in sign). RPBE met it. Trends between faces are barely tested. No measured case had a halogen, a precursor or a large ligand, or was on Mo or a silicide.", "In all 26 whole reactions that were checked against tabulated enthalpies (of metal halides, carbonyls and RuO₄), all four methods put the way from the gaseous precursor to the film too far uphill, by a mean 1.6 to 1.9 eV a molecule (47% to 57% of the mean size). Their spread doesn't show this error, and how it's shared among the steps is unknown.", "A random 162 steps were searched again on PET-MAD alone, about three times as hard and from another seed. In rev-vdW-DF2 its top was over 0.1 eV lower (about 14% of a typical barrier) in 24, and that much higher in 11. Only 10 of the lower ones were converged saddles that lead to the products, and those were at most 0.5 eV lower.", "As a test of the program alone, VASP made r²SCAN+rVV10 single points on the same structures for 1099 steps of smaller fragments without spin. Its barriers differed from our DFT code's by a mean 0.004 eV (0.6% of their mean size), and by at most 0.03."], "outcome": "The top is a saddle that was converged on DFT's forces, with a negative curvature along its mode. DFT relaxations from its two sides gave the structures before and after it. Those could stop at 0.05 eV/Å, so either may be a shelf and no true minimum. It's the highest point of a path of several stages, not all of which DFT followed.", "top_above_the_reactants_eV": {"r²SCAN+rVV10": 0.9, "optB88-vdW": 0.89, "RPBE": 1.14}, "top_above_the_free_molecule_eV": {"r²SCAN+rVV10": -1.17, "optB88-vdW": -1.24, "RPBE": 0.82, "signs": "differ, but only by RPBE's"}, "reaction_energy_eV": {"rev-vdW-DF2": 0.2, "r²SCAN+rVV10": 0.23, "optB88-vdW": 0.21, "RPBE": 0.57, "range": "0.37 eV, 122% of their mean size (0.03 eV without RPBE)", "signs": "agree"}, "rates": {"about": "By transition-state theory, at kT/h over the highest in free energy of the top and the two sides, with no tunnelling, diffusion or count of equivalent paths. Where two fragments meet, a constant is per site, and is to be multiplied by both coverages. The adsorbate's atoms vibrate harmonically on a rigid slab, with imaginary modes and those under 50 cm⁻¹ raised to that, which understates the entropy of what is loosely bound.", "°C": [200, 300, 400], "forward": {"rev-vdW-DF2_zero_point_change_to_the_top_eV": -0.01, "rev-vdW-DF2_prefactor_over_the_top_at_300_°C_per_s": "2.6e+11", "log10_rate_constant_per_s": {"rev-vdW-DF2": [2.3, 3.9, 5.0], "r²SCAN+rVV10": [1.9, 3.5, 4.7], "optB88-vdW": [2.0, 3.6, 4.8], "RPBE": [-0.6, 1.5, 3.0], "range": [2.9, 2.4, 2.0], "range_without_RPBE": [0.4, 0.4, 0.3]}}, "backward": {"rev-vdW-DF2_zero_point_change_to_the_top_eV": 0.05, "rev-vdW-DF2_prefactor_over_the_top_at_300_°C_per_s": "2.5e+12", "log10_rate_constant_per_s": {"rev-vdW-DF2": [4.9, 6.2, 7.1], "r²SCAN+rVV10": [4.7, 6.1, 7.0], "optB88-vdW": [4.6, 6.0, 6.9], "RPBE": [5.9, 7.0, 7.8], "range": [1.3, 1.0, 0.9], "range_without_RPBE": [0.3, 0.2, 0.2]}}, "from_the_gas": {"about": "Of an ideal gas that is trapped at every collision, and then either leaves or takes this step, on 15 sites a nm².", "collisions_per_site_and_s_at_10_Pa": [4200.0, 3800.0, 3500.0], "log10_chance_per_collision": {"rev-vdW-DF2": [0.0, 0.0, 0.0], "r²SCAN+rVV10": [0.0, 0.0, -0.1], "optB88-vdW": [0.0, 0.0, 0.0], "RPBE": [-17.0, -15.4, -14.2], "range": [17.0, 15.4, 14.2], "range_without_RPBE": [0.0, 0.0, 0.1]}}}, "in_rev-vdW-DF2": {"apart": {"Al(Me-amd)I2*": "Al to 2 Al and 1 Sc; N to 1 Sc; I to 1 Al and 1 Sc", "AlI2*": "Al to 2 Al and 1 Sc; I to 1 Sc (×2)", "Me-amd*": "N to 1 Al and 1 Sc (×2); C to 1 Al and 1 Sc"}, "along_the_path": {"before": {"eV_against_the_top_on_the_structures_mesh": -0.45, "parting_Al1–N6_Å": 1.91, "bonded": "Al to 2 Al and 1 Sc; N to 1 Al; I to 1 Sc (×2)"}, "top": {"eV_against_the_top_on_the_structures_mesh": 0.0, "parting_Al1–N6_Å": 2.47, "bonded": "Al to 2 Al and 1 Sc; N to 1 Al; C to 1 Sc; N to 1 Al and 1 Sc; I to 1 Sc"}, "after": {"eV_against_the_top_on_the_structures_mesh": -0.45, "parting_Al1–N6_Å": 4.78, "bonded": "Al to 2 Al and 1 Sc; N to 1 Al and 1 Sc (×2); C to 1 Sc; I to 1 Sc"}}, "at_the_top": {"bonds_to_the_slab_Å": {"Al1–Al(s)": [2.61, 2.77], "Al1–Sc(s)": [2.91], "N6–Al(s)": [2.11], "C7–Sc(s)": [2.73], "N12–Al(s)": [2.05], "N12–Sc(s)": [2.55], "I18–Sc(s)": [3.16]}, "own_bonds_Å": {"Al1–N6": 2.47, "C2–N6": 1.48, "N6–C7": 1.37, "C7–C8": 1.5, "C7–N12": 1.35, "N12–C13": 1.48, "Al1–I17": 2.56, "Al1–I18": 2.65}, "bader_charge_e": -1.65, "bader_charges_e": {"Al1": 0.89, "C2": 0.28, "N6": -1.39, "C7": 0.84, "C8": 0.01, "N12": -1.37, "C13": 0.28, "I17": -0.71, "I18": -0.7}, "work_function_eV": {"clean": 4.43, "with_it": 3.99}, "d_band_centre_of_the_bonded_atoms_when_clean_eV": 1.95, "largest_move_of_a_slab_atom_Å": 0.27, "wavenumbers_cm-1": "147i 24 31 33 54 67 78 96 100 129 141 149 188 215 232 254 270 310 332 345 360 457 490 511 573 763 926 981 1010 1072 1079 1088 1100 1125 1306 1341 1347 1394 1400 1417 1418 1426 1430 1454 1461 2900 2910 2919 2974 2978 2992 2997 3040 3077", "structure_Å": "Al1 0.00 0.00 2.07; C2 -3.07 0.26 2.69; H3 -2.78 0.21 3.75; H4 -2.98 -0.75 2.26; H5 -4.13 0.57 2.61; N6 -2.18 1.17 1.93; C7 -2.11 2.45 2.41; C8 -2.82 2.81 3.69; H9 -3.79 2.30 3.77; H10 -3.00 3.89 3.75; H11 -2.20 2.51 4.55; N12 -1.32 3.35 1.78; C13 -0.99 4.54 2.58; H14 -0.59 4.24 3.55; H15 -1.86 5.22 2.72; H16 -0.21 5.11 2.05; I17 0.90 1.33 4.06; I18 -0.42 -2.46 2.98; Sc(s) -0.25 -1.90 -0.13; Al(s) 1.22 0.68 -0.13; Al(s) -1.73 0.55 -0.03; Sc(s) -3.10 3.14 -0.04; Al(s) -0.18 3.09 0.09"}}, "notes": ["No barrier was sought between the gas and its adsorbed state."], "run_times": ["a search for a fragment's poses with the learned potential PET-MAD (82 atoms): 1,004 s on 16 vCPUs (AMD EPYC).", "a search for a step's saddles with the learned potential PET-MAD (82 atoms): 1,400 s on 16 vCPUs (AMD EPYC).", "rev-vdW-DF2 search for a saddle and its ends in our DFT code, with the learned potential PET-MAD choosing the steps, 2 runs (82 atoms): 406 to 618 s each on 16 vCPUs (AMD EPYC).", "rev-vdW-DF2 relaxation of a slab in our DFT code (64 atoms): 17 s on 16 vCPUs (AMD EPYC).", "rev-vdW-DF2 single point on a slab in our DFT code, with a search for lower electronic states, 3 runs (64 to 82 atoms): 14 to 139 s each on 16 vCPUs (AMD EPYC).", "r²SCAN+rVV10 single point on a slab in our DFT code, with a search for lower electronic states, 2 runs (64 to 82 atoms): 59 to 62 s each on 16 vCPUs (AMD EPYC).", "optB88-vdW single point on a slab in our DFT code, with a search for lower electronic states, 2 runs (64 to 82 atoms): 23 to 47 s each on 16 vCPUs (AMD EPYC).", "RPBE single point on a slab in our DFT code, with a search for lower electronic states, 2 runs (64 to 82 atoms): 12 to 23 s each on 16 vCPUs (AMD EPYC).", "searches for saddles and their ends with a learned potential, and not DFT (82 atoms): 25 s on one shared H100.", "rev-vdW-DF2 force constants of an adsorbate by finite differences in our DFT code, 3 runs (82 atoms): 317 to 638 s each on 16 vCPUs (AMD EPYC)."]}